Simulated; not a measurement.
{"material": "amorphous HfO₂ on GaP", "family": "amorphous insulators on silicon, germanium and other cubic channels", "design": {"channel": "GaP", "host": "Hf", "guest": null, "share": 0.5, "nitrogen": 0}, "what": "one periodic stack of amorphous HfO₂ and GaP(001), with two interfaces", "formula": "Ga48Hf38O88P40", "method": "A stack is periodic, with two abrupt interfaces on GaP(001), and has no native oxide, interlayer, hydrogen or fixed charge. Both of the channel's faces end in Ga. The insulator has just enough extra anions to take the electrons of the faces' cut bonds. The insulator was melted and quenched between the faces by the learned potential PET-MAD, with every mass set to 25 u, under restraints that keep the channel whole, its back bonds free of anions, the anions apart and the film unpolarised. Then r²SCAN relaxed it for up to about eight steps at one k-point, with the channel's inner planes held, and lined up the two sides by the potentials at their atoms. The insulator's edges are medians over 6 cells of the glass alone, which PET-MAD quenched and r²SCAN relaxed. They are from PBE0 with 1/ε∞ of exact exchange, in one snapshot of PET-MAD's zero-point and 300 K vibrations. The channel's edges are HSE06's at r²SCAN's lattice, with the valence edge raised as spin–orbit coupling raises r²SCAN's. The code is our DFT code, but for the channel's lattice and spin–orbit shift and the glass's ε∞, which are VASP's.", "check_against_measurements": {"summary": "This method failed its check, against internal photoemission from one group on 12 channels and photoemission from seven groups on silicon. Between channels, a change in the insulator's conduction edge over the channel's valence edge was 0.68 eV off (root mean square), where 0.5 was allowed and predicting no change gives 0.70. A change of insulator was 0.69 eV off for electrons, against 0.64, and 0.87 for holes, against 0.92. Without silica, both were about twice as far off as predicting no change. Against internal photoemission, the conduction edges of insulators other than silica lay 0.5 eV too low on silicon, on average, and 0.5 eV too high on germanium. Barriers for holes were 0.7 eV too high on average, and Al₂O₃'s and HfO₂'s on silicon 0.9 to 2.3 eV too high. Nine of the alloy channels weren't compared, SiGe among them. The channel's gap, which the barrier for electrons subtracts, is unchecked, as are the density, the permittivity and the bonds.", "properties": {}}, "caveats": ["The potential feels no long-range field, and it sets where the ions near the interface end up, and so the interface's dipole. Melting eight pairs again in r²SCAN moved their mean barriers by up to 0.7 eV, and the standard errors leave that out.", "A stack has a gap if r²SCAN gives it over 0.3 eV at its one k-point. The others are averaged in, and the mean is unsound if they are the majority.", "By our own rule, a cell is partly crystallised if its cations' strongest Bragg peak is over half a perfect crystal's. Glassy ones have 0.15 to 0.4 of it, and some lie between.", "The hybrid's gaps of these glasses can miss those of real films by about 2 eV either way. Silica's is 9.9 eV against a measured 8.9 (Afanas'ev and Stesmans, 2000)."], "this_stack": {"electron_barrier_ev": 1.806, "hole_barrier_ev": 2.189, "r2scan_gap_at_one_k_point_ev": 1.821}, "mean_of_all_stacks": {"electron_barrier_ev": 1.672, "hole_barrier_ev": 2.322, "percent_with_a_gap": 100.0}, "partly_crystallised": false, "strongest_bragg_peak_of_the_cations": 0.393, "mean_atom_of_the_channel_faces": {"bonds_to_insulator_anions": 1.875, "bonds_to_insulator_cations": 0.062, "bonds_along_the_face": 0.0, "share_with_under_four_bonds": 0.188}, "largest_force_left_ev_angstrom": 0.09, "quench_ps": 13.8, "structure_from_learned_potential": {"lattice_angstrom": [[10.9, 0.0, 0.0], [0.0, 10.9, 0.0], [0.0, 0.0, 29.808]], "sites_fractional": [["Ga", 0.0329, 0.0393, 0.4574], ["Ga", 0.2608, 0.2304, 0.4578], ["Ga", 0.971, 0.4624, 0.4646], ["Ga", 0.2467, 0.7312, 0.4444], ["Ga", 0.5782, 0.0108, 0.4697], ["Ga", 0.7538, 0.2397, 0.4523], ["Ga", 0.5572, 0.5054, 0.4774], ["Ga", 0.7671, 0.7439, 0.4532], ["P", 0.1281, 0.3703, 0.4178], ["P", 0.3932, 0.107, 0.4163], ["P", 0.1246, 0.8803, 0.4128], ["P", 0.3986, 0.6127, 0.416], ["P", 0.6278, 0.3814, 0.4154], ["P", 0.8873, 0.1267, 0.4067], ["P", 0.6414, 0.8777, 0.4123], ["P", 0.8858, 0.6117, 0.4119], ["Ga", 0.0076, 0.2587, 0.365], ["Ga", 0.2578, 0.0038, 0.3669], ["Ga", 1.0, 0.7493, 0.3659], ["Ga", 0.2541, 0.4991, 0.3693], ["Ga", 0.4973, 0.2485, 0.3695], ["Ga", 0.7565, 0.0027, 0.3642], ["Ga", 0.5026, 0.7509, 0.3675], ["Ga", 0.749, 0.5011, 0.366], ["P", 0.125, 0.125, 0.32], ["P", 0.375, 0.375, 0.32], ["P", 0.125, 0.625, 0.32], ["P", 0.375, 0.875, 0.32], ["P", 0.625, 0.125, 0.32], ["P", 0.875, 0.375, 0.32], ["P", 0.625, 0.625, 0.32], ["P", 0.875, 0.875, 0.32], ["Ga", 0.0, 0.0, 0.2743], ["Ga", 0.25, 0.25, 0.2743], ["Ga", 0.0, 0.5, 0.2743], ["Ga", 0.25, 0.75, 0.2743], ["Ga", 0.5, 0.0, 0.2743], ["Ga", 0.75, 0.25, 0.2743], ["Ga", 0.5, 0.5, 0.2743], ["Ga", 0.75, 0.75, 0.2743], ["P", 0.125, 0.375, 0.2285], ["P", 0.375, 0.125, 0.2285], ["P", 0.125, 0.875, 0.2285], ["P", 0.375, 0.625, 0.2285], ["P", 0.625, 0.375, 0.2285], ["P", 0.875, 0.125, 0.2285], ["P", 0.625, 0.875, 0.2285], ["P", 0.875, 0.625, 0.2285], ["Ga", 0.0, 0.25, 0.1828], ["Ga", 0.25, 0.0, 0.1828], ["Ga", 0.0, 0.75, 0.1828], ["Ga", 0.25, 0.5, 0.1828], ["Ga", 0.5, 0.25, 0.1828], ["Ga", 0.75, 0.0, 0.1828], ["Ga", 0.5, 0.75, 0.1828], ["Ga", 0.75, 0.5, 0.1828], ["P", 0.125, 0.125, 0.1371], ["P", 0.375, 0.375, 0.1371], ["P", 0.125, 0.625, 0.1371], ["P", 0.375, 0.875, 0.1371], ["P", 0.625, 0.125, 0.1371], ["P", 0.875, 0.375, 0.1371], ["P", 0.625, 0.625, 0.1371], ["P", 0.875, 0.875, 0.1371], ["Ga", 0.9971, 0.999, 0.0899], ["Ga", 0.2483, 0.2542, 0.0915], ["Ga", 0.9977, 0.4992, 0.0916], ["Ga", 0.2514, 0.7519, 0.091], ["Ga", 0.4988, 0.9984, 0.0923], ["Ga", 0.7522, 0.2509, 0.0915], ["Ga", 0.5019, 0.4934, 0.0898], ["Ga", 0.7501, 0.7507, 0.0927], ["P", 0.1164, 0.3735, 0.0452], ["P", 0.3758, 0.1272, 0.0478], ["P", 0.1293, 0.8803, 0.0407], ["P", 0.3705, 0.6209, 0.046], ["P", 0.631, 0.3683, 0.0425], ["P", 0.8633, 0.1176, 0.0457], ["P", 0.6229, 0.8701, 0.0488], ["P", 0.8655, 0.6219, 0.0445], ["Ga", 0.9851, 0.2437, 0.0021], ["Ga", 0.2342, 0.039, 0.9991], ["Ga", 0.0208, 0.7208, 0.0076], ["Ga", 0.2279, 0.5142, 0.0023], ["Ga", 0.5281, 0.2088, 1.0], ["Ga", 0.7316, 0.9943, 0.999], ["Ga", 0.4993, 0.7465, 0.004], ["Ga", 0.7244, 0.5172, 0.9953], ["O", 0.7847, 0.7695, 0.8823], ["Hf", 0.0881, 0.6733, 0.6547], ["O", 0.286, 0.4748, 0.9464], ["O", 0.7323, 0.5511, 0.8485], ["O", 0.772, 0.5145, 0.9353], ["Hf", 0.0587, 0.5173, 0.7549], ["O", 0.1029, 0.3394, 0.7829], ["Hf", 0.6772, 0.1804, 0.841], ["O", 0.645, 0.1543, 0.4877], ["O", 0.9772, 0.5447, 0.8722], ["Hf", 0.9464, 0.5092, 0.5752], ["O", 0.699, 0.0559, 0.7923], ["O", 0.102, 0.6102, 0.9724], ["O", 0.4371, 0.7019, 0.7082], ["Hf", 0.8319, 0.7845, 0.6559], ["Hf", 0.516, 0.0456, 0.6859], ["Hf", 0.3785, 0.5487, 0.7454], ["O", 0.9093, 0.6258, 0.6409], ["O", 0.0404, 0.3564, 0.5629], ["Hf", 0.5826, 0.4598, 0.8202], ["O", 0.1025, 0.6065, 0.5906], ["O", 0.8816, 0.8755, 0.7175], ["O", 0.8173, 0.344, 0.585], ["Hf", 0.2698, 0.3016, 0.8167], ["O", 0.8452, 0.9084, 0.9648], ["O", 0.8762, 0.3218, 0.4866], ["Hf", 0.6477, 0.6462, 0.9052], ["O", 0.5552, 0.4415, 0.5355], ["Hf", 0.2841, 0.3054, 0.6587], ["O", 0.5098, 0.5434, 0.8814], ["Hf", 0.4906, 0.9558, 0.5795], ["O", 0.1247, 0.1654, 0.8417], ["O", 0.3037, 0.0608, 0.9429], ["O", 0.8264, 0.8196, 0.5078], ["Hf", 0.2626, 0.8969, 0.6789], ["O", 0.8759, 0.2208, 0.7448], ["O", 0.5702, 0.3157, 0.8675], ["O", 0.9247, 0.0604, 0.5042], ["O", 0.4768, 0.3145, 0.9586], ["O", 0.7925, 0.8449, 0.5936], ["O", 0.7387, 0.7725, 0.7953], ["O", 0.5397, 0.5358, 0.6395], ["O", 0.7347, 0.3708, 0.6633], ["O", 0.3349, 0.4416, 0.6972], ["O", 0.355, 0.3208, 0.4947], ["O", 0.4138, 0.4072, 0.7929], ["Hf", 0.7948, 0.0408, 0.7316], ["Hf", 0.165, 0.1662, 0.9092], ["Hf", 0.9806, 0.2016, 0.802], ["O", 0.2662, 0.454, 0.8601], ["O", 0.3193, 0.3417, 0.5964], ["O", 0.3264, 0.8799, 0.5572], ["Hf", 0.3657, 0.9774, 0.7956], ["O", 0.556, 0.0532, 0.8649], ["Hf", 0.9161, 0.9412, 0.555], ["O", 0.4221, 0.8514, 0.9669], ["O", 0.5814, 0.9153, 0.5226], ["O", 0.1658, 0.1109, 0.4923], ["O", 0.9929, 0.6881, 0.7768], ["O", 0.1947, 0.8952, 0.7972], ["O", 0.9866, 0.8157, 0.8515], ["O", 0.1158, 0.2411, 0.6658], ["Hf", 0.6897, 0.7423, 0.5464], ["Hf", 0.8978, 0.9183, 0.902], ["O", 0.1205, 0.9999, 0.7096], ["O", 0.5824, 0.2761, 0.5984], ["Hf", 0.7638, 0.3538, 0.7295], ["O", 0.6666, 0.3202, 0.7874], ["O", 0.7559, 0.5867, 0.5735], ["O", 0.0758, 0.988, 0.9042], ["O", 0.5966, 0.0716, 0.9691], ["Hf", 0.1675, 0.8625, 0.8636], ["O", 0.5644, 0.8189, 0.8926], ["Hf", 0.1537, 0.5365, 0.9007], ["O", 0.2162, 0.0108, 0.6269], ["Hf", 0.458, 0.9686, 0.9188], ["O", 0.3895, 0.1065, 0.5577], ["O", 0.3786, 0.9618, 0.7279], ["O", 0.3583, 0.1546, 0.7949], ["O", 0.0739, 0.3427, 0.9098], ["O", 0.8785, 0.3043, 0.9602], ["O", 0.3942, 0.1772, 0.6777], ["Hf", 0.6024, 0.7552, 0.7405], ["O", 0.3354, 0.9423, 0.866], ["O", 0.3727, 0.6257, 0.576], ["O", 0.5628, 0.7777, 0.5933], ["O", 0.1526, 0.7683, 0.7124], ["O", 0.6089, 0.6411, 0.9732], ["O", 0.5578, 0.5878, 0.7719], ["Hf", 0.0423, 0.8696, 0.7532], ["O", 0.7869, 0.0276, 0.8721], ["Hf", 0.4162, 0.3887, 0.9058], ["Hf", 0.7288, 0.1888, 0.63], ["O", 0.6015, 0.049, 0.6244], ["O", 0.7032, 0.698, 0.6918], ["O", 0.8133, 0.1007, 0.5782], ["O", 0.0911, 0.8787, 0.5478], ["O", 0.5143, 0.8648, 0.797], ["O", 0.1111, 0.1508, 0.9767], ["O", 0.6424, 0.9304, 0.7167], ["O", 0.6647, 0.1643, 0.7008], ["Hf", 0.653, 0.4484, 0.6012], ["O", 0.4343, 0.9022, 0.6468], ["O", 0.9561, 0.0277, 0.7814], ["O", 0.8726, 0.4735, 0.7591], ["O", 0.9542, 0.5579, 0.5136], ["O", 0.6459, 0.652, 0.4873], ["O", 0.088, 0.5212, 0.6922], ["Hf", 0.2274, 0.7154, 0.5581], ["O", 0.8685, 0.0893, 0.6669], ["O", 0.2035, 0.7065, 0.8896], ["O", 0.3184, 0.2416, 0.8827], ["O", 0.2038, 0.67, 0.4964], ["O", 0.8567, 0.2637, 0.8514], ["O", 0.0408, 0.096, 0.5814], ["Hf", 0.4453, 0.6863, 0.6328], ["Hf", 0.0512, 0.08, 0.6531], ["Hf", 0.4367, 0.2925, 0.5517], ["O", 0.0086, 0.8478, 0.6422], ["Hf", 0.8929, 0.3901, 0.9028], ["O", 0.2244, 0.5729, 0.7758], ["Hf", 0.6568, 0.8984, 0.8386], ["Hf", 0.9238, 0.2297, 0.5454], ["O", 0.2576, 0.7439, 0.6365], ["Hf", 0.8727, 0.6715, 0.8287], ["Hf", 0.2078, 0.0264, 0.5566]]}, "structure_after_r2scan": {"lattice_angstrom": [[10.9, 0.0, 0.0], [0.0, 10.9, 0.0], [0.0, 0.0, 29.808]], "sites_fractional": [["Ga", 0.0292, 0.0351, 0.4589], ["Ga", 0.2605, 0.2282, 0.4573], ["Ga", 0.9685, 0.4559, 0.4584], ["Ga", 0.2442, 0.7304, 0.4457], ["Ga", 0.5733, 0.0102, 0.4679], ["Ga", 0.7512, 0.2371, 0.4494], ["Ga", 0.5477, 0.508, 0.4748], ["Ga", 0.7702, 0.74, 0.4541], ["P", 0.1297, 0.3662, 0.4159], ["P", 0.3936, 0.1054, 0.4157], ["P", 0.1235, 0.879, 0.4131], ["P", 0.3963, 0.6132, 0.416], ["P", 0.6258, 0.3814, 0.4143], ["P", 0.8873, 0.1221, 0.4062], ["P", 0.6432, 0.8743, 0.4122], ["P", 0.8838, 0.6111, 0.4091], ["Ga", 0.0058, 0.2554, 0.3646], ["Ga", 0.2569, 0.0023, 0.3671], ["Ga", 0.0, 0.7494, 0.3656], ["Ga", 0.2537, 0.4986, 0.369], ["Ga", 0.4976, 0.2483, 0.3692], ["Ga", 0.7549, 0.0005, 0.3641], ["Ga", 0.5038, 0.7515, 0.368], ["Ga", 0.7467, 0.4997, 0.3651], ["P", 0.125, 0.125, 0.32], ["P", 0.375, 0.375, 0.32], ["P", 0.125, 0.625, 0.32], ["P", 0.375, 0.875, 0.32], ["P", 0.625, 0.125, 0.32], ["P", 0.875, 0.375, 0.32], ["P", 0.625, 0.625, 0.32], ["P", 0.875, 0.875, 0.32], ["Ga", 0.0, 0.0, 0.2743], ["Ga", 0.25, 0.25, 0.2743], ["Ga", 0.0, 0.5, 0.2743], ["Ga", 0.25, 0.75, 0.2743], ["Ga", 0.5, 0.0, 0.2743], ["Ga", 0.75, 0.25, 0.2743], ["Ga", 0.5, 0.5, 0.2743], ["Ga", 0.75, 0.75, 0.2743], ["P", 0.125, 0.375, 0.2285], ["P", 0.375, 0.125, 0.2285], ["P", 0.125, 0.875, 0.2285], ["P", 0.375, 0.625, 0.2285], ["P", 0.625, 0.375, 0.2285], ["P", 0.875, 0.125, 0.2285], ["P", 0.625, 0.875, 0.2285], ["P", 0.875, 0.625, 0.2285], ["Ga", 0.0, 0.25, 0.1828], ["Ga", 0.25, 0.0, 0.1828], ["Ga", 0.0, 0.75, 0.1828], ["Ga", 0.25, 0.5, 0.1828], ["Ga", 0.5, 0.25, 0.1828], ["Ga", 0.75, 0.0, 0.1828], ["Ga", 0.5, 0.75, 0.1828], ["Ga", 0.75, 0.5, 0.1828], ["P", 0.125, 0.125, 0.1371], ["P", 0.375, 0.375, 0.1371], ["P", 0.125, 0.625, 0.1371], ["P", 0.375, 0.875, 0.1371], ["P", 0.625, 0.125, 0.1371], ["P", 0.875, 0.375, 0.1371], ["P", 0.625, 0.625, 0.1371], ["P", 0.875, 0.875, 0.1371], ["Ga", 0.994, 0.0015, 0.0898], ["Ga", 0.2459, 0.2564, 0.0913], ["Ga", 0.9944, 0.5022, 0.0914], ["Ga", 0.2485, 0.7545, 0.0908], ["Ga", 0.4956, 0.0017, 0.092], ["Ga", 0.7488, 0.254, 0.0913], ["Ga", 0.4988, 0.4964, 0.0895], ["Ga", 0.7469, 0.7535, 0.0922], ["P", 0.1126, 0.3767, 0.0447], ["P", 0.3718, 0.1301, 0.0466], ["P", 0.1255, 0.884, 0.0401], ["P", 0.3661, 0.6239, 0.0451], ["P", 0.6268, 0.3724, 0.0414], ["P", 0.8582, 0.1202, 0.045], ["P", 0.6182, 0.8736, 0.0478], ["P", 0.8597, 0.6235, 0.0436], ["Ga", 0.9774, 0.2505, 0.0017], ["Ga", 0.2263, 0.0456, 0.9979], ["Ga", 0.0142, 0.7257, 0.0071], ["Ga", 0.2201, 0.52, 0.0015], ["Ga", 0.521, 0.2164, 0.9983], ["Ga", 0.7225, 0.0012, 0.9976], ["Ga", 0.4914, 0.7529, 0.0027], ["Ga", 0.7164, 0.5234, 0.9931], ["O", 0.7751, 0.7807, 0.8806], ["Hf", 0.077, 0.661, 0.6569], ["O", 0.2764, 0.4849, 0.9452], ["O", 0.7146, 0.5667, 0.8452], ["O", 0.7606, 0.5218, 0.9324], ["Hf", 0.0368, 0.5197, 0.7532], ["O", 0.0835, 0.3501, 0.783], ["Hf", 0.6615, 0.1947, 0.8405], ["O", 0.6431, 0.1529, 0.4845], ["O", 0.9636, 0.554, 0.8704], ["Hf", 0.9395, 0.5073, 0.5645], ["O", 0.6851, 0.0713, 0.7921], ["O", 0.0921, 0.614, 0.9712], ["O", 0.4095, 0.7223, 0.7089], ["Hf", 0.8076, 0.8185, 0.6569], ["Hf", 0.5034, 0.0603, 0.6844], ["Hf", 0.3602, 0.5619, 0.7437], ["O", 0.8991, 0.6701, 0.6565], ["O", 0.0399, 0.3627, 0.5515], ["Hf", 0.5647, 0.4739, 0.818], ["O", 0.0701, 0.6213, 0.5896], ["O", 0.8695, 0.8929, 0.7167], ["O", 0.8168, 0.3498, 0.5801], ["Hf", 0.2527, 0.3154, 0.8167], ["O", 0.8349, 0.9192, 0.9621], ["O", 0.875, 0.3198, 0.4821], ["Hf", 0.6351, 0.6565, 0.9033], ["O", 0.548, 0.4493, 0.5337], ["Hf", 0.2734, 0.321, 0.6567], ["O", 0.4962, 0.5553, 0.8798], ["Hf", 0.4839, 0.9572, 0.5789], ["O", 0.1115, 0.177, 0.8412], ["O", 0.2952, 0.0696, 0.9414], ["O", 0.8215, 0.8165, 0.5084], ["Hf", 0.2532, 0.8998, 0.6791], ["O", 0.8598, 0.236, 0.7465], ["O", 0.5526, 0.329, 0.865], ["O", 0.9227, 0.059, 0.5054], ["O", 0.4699, 0.3228, 0.957], ["O", 0.7648, 0.8505, 0.5915], ["O", 0.7241, 0.7857, 0.7926], ["O", 0.5348, 0.5402, 0.636], ["O", 0.7303, 0.3786, 0.6593], ["O", 0.3273, 0.4701, 0.6902], ["O", 0.358, 0.3222, 0.4917], ["O", 0.3956, 0.4214, 0.7903], ["Hf", 0.7829, 0.0579, 0.7321], ["Hf", 0.1555, 0.1747, 0.9086], ["Hf", 0.9647, 0.2114, 0.8029], ["O", 0.2527, 0.4673, 0.8591], ["O", 0.3063, 0.344, 0.5935], ["O", 0.3203, 0.8821, 0.5569], ["Hf", 0.3522, 0.993, 0.7948], ["O", 0.5423, 0.0645, 0.8634], ["Hf", 0.9087, 0.9415, 0.5605], ["O", 0.4155, 0.8577, 0.9651], ["O", 0.5734, 0.917, 0.5209], ["O", 0.1649, 0.11, 0.4905], ["O", 0.9748, 0.6931, 0.7743], ["O", 0.1849, 0.9043, 0.7945], ["O", 0.9739, 0.8326, 0.8452], ["O", 0.1111, 0.2481, 0.664], ["Hf", 0.6775, 0.7453, 0.5446], ["Hf", 0.8862, 0.929, 0.8997], ["O", 0.1066, 0.0011, 0.7077], ["O", 0.5794, 0.2826, 0.5944], ["Hf", 0.7423, 0.3598, 0.7267], ["O", 0.6481, 0.3329, 0.7861], ["O", 0.7584, 0.5926, 0.5724], ["O", 0.0641, 0.9976, 0.9019], ["O", 0.5875, 0.078, 0.9667], ["Hf", 0.1549, 0.8735, 0.8615], ["O", 0.5534, 0.8288, 0.8895], ["Hf", 0.1401, 0.5467, 0.9007], ["O", 0.207, 0.0108, 0.6271], ["Hf", 0.449, 0.9776, 0.9179], ["O", 0.3851, 0.1099, 0.5564], ["O", 0.3669, 0.9794, 0.7268], ["O", 0.3413, 0.1699, 0.7936], ["O", 0.0639, 0.3524, 0.9088], ["O", 0.8703, 0.3136, 0.9603], ["O", 0.3891, 0.1976, 0.6752], ["Hf", 0.5802, 0.7728, 0.739], ["O", 0.3224, 0.953, 0.8644], ["O", 0.3494, 0.6226, 0.5793], ["O", 0.5397, 0.774, 0.5884], ["O", 0.1237, 0.7746, 0.7085], ["O", 0.601, 0.6483, 0.9711], ["O", 0.5429, 0.6004, 0.768], ["Hf", 0.0266, 0.878, 0.7537], ["O", 0.7752, 0.039, 0.8707], ["Hf", 0.405, 0.3998, 0.9054], ["Hf", 0.7224, 0.1956, 0.6282], ["O", 0.5946, 0.0567, 0.624], ["O", 0.6596, 0.7313, 0.6828], ["O", 0.8124, 0.1052, 0.579], ["O", 0.0871, 0.886, 0.5463], ["O", 0.5015, 0.8809, 0.7949], ["O", 0.1029, 0.1576, 0.9755], ["O", 0.6315, 0.9494, 0.7167], ["O", 0.6509, 0.1823, 0.7006], ["Hf", 0.6508, 0.4551, 0.5983], ["O", 0.4255, 0.9112, 0.6462], ["O", 0.9438, 0.0401, 0.7803], ["O", 0.8514, 0.4833, 0.7545], ["O", 0.9458, 0.5615, 0.5044], ["O", 0.6417, 0.6514, 0.485], ["O", 0.0754, 0.5075, 0.6899], ["Hf", 0.2127, 0.724, 0.5595], ["O", 0.8576, 0.1109, 0.6692], ["O", 0.1844, 0.7172, 0.8877], ["O", 0.3055, 0.2543, 0.8818], ["O", 0.2006, 0.6715, 0.4977], ["O", 0.8412, 0.2755, 0.8513], ["O", 0.0445, 0.1156, 0.5797], ["Hf", 0.4336, 0.6867, 0.6327], ["Hf", 0.0394, 0.0853, 0.651], ["Hf", 0.4299, 0.2967, 0.551], ["O", 0.964, 0.9118, 0.6276], ["Hf", 0.8832, 0.3983, 0.9026], ["O", 0.2022, 0.5811, 0.7716], ["Hf", 0.6457, 0.9111, 0.8367], ["Hf", 0.9223, 0.2286, 0.5423], ["O", 0.2389, 0.7503, 0.6359], ["Hf", 0.8586, 0.6826, 0.8271], ["Hf", 0.2029, 0.0314, 0.5567]]}, "definitions": "The barrier for holes is the channel's valence edge less the insulator's, and that for electrons is the insulator's conduction edge less the channel's. By our own rule, the glass's valence edge passes over one filled level for every 20 anions, which in oxides usually puts it 0.2 to 0.7 eV under the highest, and with nitrogen can put it further. Its conduction edge passes over up to as many empty levels that are spread over fewer than ten atoms.", "run_times": ["r²SCAN and HSE06 on the channel's crystal in our DFT code (8 atoms): 15 s on 16 vCPUs (AMD EPYC).", "melt, quench and vibrations of the glass with PET-MAD, 6 runs (99 atoms): 858 to 1,550 s each on 4 vCPUs (AMD EPYC, Intel Xeon).", "r²SCAN relaxation of the glass in our DFT code, 6 runs (99 atoms): 121 to 575 s each on 16 vCPUs (AMD EPYC, Intel Xeon).", "levels of the glass in our DFT code, once with HSE06 and twice with dielectric-dependent PBE0, 6 runs (99 atoms): 457 to 883 s each on 16 vCPUs (AMD EPYC, Intel Xeon).", "melt and quench of the insulator on the channel with PET-MAD, 10 runs (214 atoms): 559 to 2,230 s each on 16 vCPUs (AMD EPYC, Intel Xeon).", "r²SCAN relaxation of the stack in our DFT code, 10 runs (214 atoms): 321 to 572 s each on 16 vCPUs (AMD EPYC, Intel Xeon)."]}